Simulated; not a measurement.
{"formula": "Ta2PtSe6", "space_group": "C2/m", "property": "plasma frequency and Fermi velocity", "method": {"name": "r²SCAN+rVV10", "program": "The DFT code and BoltzTraP2 26.3.1", "known_error": "In our tests on 28 metals, its plasma frequencies missed the measured ones by 13% in the median and were mostly too high, most of all in the magnets Fe and FeSn, at 1.7 and 2.6 times the measured."}, "notes": ["BoltzTraP2 interpolated the bands from 760 irreducible k-points. The sums over the Fermi surface are at 300 K, without spin–orbit coupling. The plasma frequency is Drude's, unscreened. All electrons are taken to have one mean free path λ, which isn't calculated. Correlations that make electrons heavier are left out."], "caution": "Some of these results are doubtful; see the notes after them.", "values": {"plasma_frequency_eV": 2.07, "rms_fermi_velocity_1e5_m_per_s": 5.01, "resistivity_times_mean_free_path_1e-16_ohm_m2": 60.8, "lowest_plasma_frequency_eV": 0.31, "highest_plasma_frequency_eV": 3.46, "resistivity_times_mean_free_path_along_best_axis_1e-16_ohm_m2": 22.4, "resistivity_times_mean_free_path_along_worst_axis_1e-16_ohm_m2": null}, "structure": {"cell": {"a": 12.626, "b": 3.389, "c": 10.492, "beta": 116.66}, "sites": [["Pt", "2a", 0, 0, 0], ["Ta", "4i", 0.3205, 0, 0.71], ["Se", "4i", 0.0073, 0, 0.2382], ["Se", "4i", 0.2171, 0, 0.1262], ["Se", "4i", 0.3391, 0, 0.4594]], "relaxed_in": "r²SCAN+rVV10", "starting_structure": "a calculated one, made by putting other elements into a structure from the Materials Project or the Crystallography Open Database and relaxing it with the learned potential PET-OMat"}, "ground_state": {"method": "r²SCAN+rVV10", "program": "dft", "energy_above_hull_meV_per_atom": 0, "magnetic_order": "none"}, "notes_on_the_results": {"notes": ["The plasma frequency is 3.46 eV along b, 0.89 at 7° from the normal to the ab plane and 0.31 at 7° from a, with a root mean square of 2.07. On their own k-mesh, these sums have 0.15 states per eV and atom at the Fermi level.", "The resistivity times λ is 22.4 × 10⁻¹⁶ Ω m² along b, 244 at 7° from the normal to the ab plane and 1700 at 7° from a, with a harmonic mean of 60.8. A product of over 999 isn't given as a value, since it is only rough, and the k-mesh's noise can make it far too low.", "Its free electrons move almost only along one direction. Such a metal often opens a gap by a Peierls distortion, which needs a larger cell or less symmetry than the relaxation allows.", "The remaining notes are on the crystal's structure and ground state.", "The crystal's relaxation moved far from the starting structure."]}, "run_times": {"this_property": ["r²SCAN+rVV10 single point with band energies, 5 runs (9 atoms, 225 k-points): from 11 s (bands at 320 k-points) to 26 s (bands at 760 k-points) on 16 vCPUs (AMD EPYC), summing to 76 s.", "BoltzTraP2, band interpolation and Boltzmann transport, 3 runs (9 atoms, 4 bands): from 2 s (111 irreducible k-points) to 5 s (760 irreducible k-points) on 4 vCPUs (AMD EPYC), summing to 9 s.", "Together these used 21 vCPU-minutes."]}}